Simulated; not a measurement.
{"formula": "TaFe4", "space_group": "I4/m", "property": "relaxed structure and formation energy", "method": {"name": "r²SCAN", "program": "dft", "known_error": "On magnetic metals in our tests, it missed measured formation enthalpies by 0.08 eV per atom and volumes by 2% on average. Its competing phases and elements may have used any of our builds. Put on one zero, their energies agreed within 0.13 meV per atom in nine of ten, but about one magnetic run in fifty ended in another state."}, "notes": ["A learned potential took the relaxation's first steps, and DFT finished it. No distortion of lower symmetry was looked for, except any that an order of spins or orbitals brings, so the crystal may be unstable against one.", "The values with spin–orbit coupling rest on a further run, with no atom moved and the spins started along c. All the others leave it out.", "The hull is built from a list of measured and predicted phases of these elements, in the same method. Most of those were relaxed by a learned potential and then loosely by DFT, which in a few left the potential's cell as it was.", "In our tests the cohesive energies of 22 transition metals missed by 0.4 eV per atom on average, and a compound carries its elements' errors in proportion.", "The states at the Fermi level are averaged over about 0.1 eV.", "The formation energy is relative to bcc Ta and ferromagnetic bcc Fe.", "Our list of phases has no other structure of this formula, so none was compared.", "r²SCAN puts the magnetic metals Cr, Fe and Co too low in energy beside many of their compounds, so one that has been made can seem unstable, most of all where that element is among its competing phases. In our tests, the formation energies of CoSb, Co₂P, Zr₂Co, HfCo₂, FeGe, FeSi and Cr₃Si lay about 0.1 to 0.2 eV per atom above measured ones, but those of Pt's alloys with Cr or Fe (CrPt₃, FePt, FePt₃ and Fe₃Pt) lay about as far below.", "r²SCAN can give a metal moments that are too large, or that the real one lacks, and can choose the wrong order."], "values": {"formation_energy_eV_per_atom": -0.008, "energy_above_hull_meV_per_atom": 43, "cohesive_energy_eV_per_atom": 5.33, "band_gap_eV": 0.0, "states_at_fermi_level_per_eV_per_atom": 0.58, "unenhanced_sommerfeld_coefficient_mJ_per_K2_per_mol_of_atoms": 1.37, "density_g_per_cm3": 10.52, "volume_Å3_per_atom": 12.76, "magnetic_order": "ferrimagnetic", "kind_of_order_is_decided_in_this_method": true, "net_moment_μB_per_formula_unit": 8.53, "formation_energy_with_spin_orbit_eV_per_atom": -0.013, "band_gap_with_spin_orbit_eV": 0.0, "states_at_fermi_level_with_spin_orbit_per_eV_per_atom": 0.56, "dimensions_of_bonding": 3, "is_polar": false, "nearest_neighbours_Å": {"Fe–Fe": 2.49, "Ta–Fe": 2.61}, "neighbours": {"Ta": "12 Fe (8 at 2.61 and 4 at 2.86 Å) and 2 Ta at 3.01 Å", "Fe": "7 Fe (4 at 2.49, 2 at 2.55 and 1 at 2.81 Å) and 3 Ta (2 at 2.61 and 1 at 2.86 Å)"}, "lowest_mixture_of_other_formulas": [{"formula": "TaFe5", "space_group": "F-43m", "share_of_atoms": 0.8, "formation_energy_eV_per_atom": -0.043, "structure_is_from": "Alexandria"}, {"formula": "TaFe2", "space_group": "P6_3/mmc", "share_of_atoms": 0.2, "formation_energy_eV_per_atom": -0.083, "structure_is_from": "the Materials Project"}], "energy_above_that_mixture_meV_per_atom": 43}, "structure": {"cell": {"a": 6.508, "c": 3.013}, "sites": [["Ta", "2a", 0, 0, 0], ["Fe", "8h", 0.1892, 0.3963, 0]], "relaxed_in": "r²SCAN", "before_relaxation": {"source": "a calculated one from the Alexandria database", "space_group": "I4/m", "cell": {"a": 6.498, "c": 3.018}, "sites": [["Ta", "2a", 0, 0, 0], ["Fe", "8h", 0.1899, 0.3969, 0]]}}, "run_times": {"relaxation_and_ground_state": ["The learned potential PET-OMat, first guess at the structure, which DFT may not use (5 atoms): 9 s on 4 vCPUs (AMD EPYC).", "r²SCAN single point, 2 runs (5 atoms, spin-polarised): 11 s (160 k-points) and 20 s (648 k-points, light settings) on 4 vCPUs (AMD EPYC).", "r²SCAN relaxation, 5 runs (spin-polarised): from 10 s (5 atoms, 648 k-points, 6 steps) to 41 s (10 atoms, 288 k-points, 9 steps) on 16 vCPUs (AMD EPYC), summing to 2.2 min.", "r²SCAN single point, 8 runs: from 6 s (5 atoms, 648 k-points, light settings) to 24 s (5 atoms, 1,536 k-points, spin-polarised) on 4 vCPUs (AMD EPYC), summing to 2.1 min.", "r²SCAN single point, 7 runs (spin-polarised): from 9 s (10 atoms, 324 k-points, light settings) to 34 s (10 atoms, 768 k-points) on 16 vCPUs (AMD EPYC), summing to 2.0 min.", "r²SCAN single point with band energies (5 atoms, 1,536 k-points, bands at 409 k-points, spin-polarised): 15 s on 16 vCPUs (AMD EPYC).", "r²SCAN single point with density of states (5 atoms, 375 k-points, 3,000-point k-mesh for the density of states, spin-polarised): 8 s on 16 vCPUs (AMD EPYC).", "r²SCAN+SOC single point with density of states (5 atoms, 375 k-points, 3,000-point k-mesh for the density of states): 29 s on 16 vCPUs (AMD EPYC).", "Together these used 93 vCPU-minutes."]}}